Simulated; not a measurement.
{"series": "recombinative desorption, as the reaction changes (crystal: Si; face: (001)-2×1 with rebonded SB steps; cover of the other sites: H; site: the two atoms of the upper terrace's last dimer; site's atoms: Si and Ge)", "what_changes": "the reaction", "about": "These values are gathered from the members' own records, and the series may have further members that aren't given here. A pair of members is compared in the methods that have both. The methods disagree on it if two put it in opposite orders, each by more than any stated margin, and it's otherwise too close to tell if one is within that margin. Signs are counted likewise. A percentage is null where the mean size is within the margin. Agreement between methods doesn't show that they're right.", "quantities": [{"quantity": "the barrier from the lowest earlier minimum on the surface to the saddle, in eV", "methods_and_checks": ["Plane-wave PAW DFT on slabs in the DFT code, with no zero-point terms. A learned potential proposed the structures, r²SCAN+rVV10 converged them, and any other method is a single point on those. This sort of step missed our check against measurements. Against 6 measured barriers to the desorption of H₂ from Si, Ge and diamond, and of HCl and HBr from Ge, with zero-point terms added and the lowest of our mechanisms for each, r²SCAN+rVV10 was off by 0.33 eV on average (15% of their mean size), and too high in 4. On the same structures the error was 0.34 eV (15%) in HSE06-D3(BJ), 0.43 eV (19%) in rev-vdW-DF2, 0.49 eV (21%) in RPBE. Of 8 differences over 0.3 eV between those cases, r²SCAN+rVV10 had the right sign in 8, and was off by 0.63 eV (39%) on average. Most of the references rest on desorption peaks with an assumed prefactor, and are uncertain by about 15%. The largest misses, on diamond, are each for one mechanism. RPBE has no dispersion term, so can put a state that dispersion binds, as it does a large adsorbed molecule, far too high. The methods' agreement is therefore also counted without it. A value “on a cluster” is a hybrid's on the slab, corrected to the named method on a cluster that is cut from it, and so isn't independent of that hybrid's."], "members": [{"member": "Br* + H* → HBr(g), at the two atoms of the upper terrace's last dimer (Si–Br and Ge–H)", "note": "The path rises with no saddle."}, {"member": "CH₃* + H* → CH₄(g), at the two atoms of the upper terrace's last dimer (Si–CH₃ and Ge–H)", "r²SCAN+rVV10": 2.51, "CCSD(T) on a cluster": 2.76, "HSE06-D3(BJ)": 2.54, "rev-vdW-DF2": 2.31, "RPBE": 2.34, "ωB97M-V on a cluster": 2.8}, {"member": "Cl* + H* → HCl(g), at the two atoms of the upper terrace's last dimer (Si–Cl and Ge–H)", "note": "The path rises with no saddle."}, {"member": "H* + H* → H₂(g), at the two atoms of the upper terrace's last dimer (Si–H and Ge–H)", "r²SCAN+rVV10": 2.21, "CCSD(T) on a cluster": 2.43, "HSE06-D3(BJ)": 2.21, "rev-vdW-DF2": 1.99, "RPBE": 2.01, "ωB97M-V on a cluster": 2.44}], "agreement": {"margin": 0.03, "all methods but CCSD(T) on a cluster and RPBE and ωB97M-V on a cluster": {"on_each_member's_sign": {"agree": 2, "disagree": 0}, "on_each_pair's_order": {"agree": 1, "disagree": 0}}, "all methods": {"on_each_member's_sign": {"agree": 2, "disagree": 0}, "on_each_pair's_order": {"agree": 1, "disagree": 0}}, "HSE06-D3(BJ) against r²SCAN+rVV10": {"on_each_member's_sign": {"agree": 2, "disagree": 0}, "on_each_pair's_order": {"agree": 1, "disagree": 0}, "mean_difference": 0.015, "mean_absolute_difference_as_percent_of_the_mean_size": 0.6, "mean_absolute_difference_in_changes_between_members_as_percent_of_their_mean_size": 10.0}, "rev-vdW-DF2 against r²SCAN+rVV10": {"on_each_member's_sign": {"agree": 2, "disagree": 0}, "on_each_pair's_order": {"agree": 1, "disagree": 0}, "mean_difference": -0.21, "mean_absolute_difference_as_percent_of_the_mean_size": 8.9, "mean_absolute_difference_in_changes_between_members_as_percent_of_their_mean_size": 6.7}, "CCSD(T) on a cluster against r²SCAN+rVV10": {"on_each_member's_sign": {"agree": 2, "disagree": 0}, "on_each_pair's_order": {"agree": 1, "disagree": 0}, "mean_difference": 0.235, "mean_absolute_difference_as_percent_of_the_mean_size": 10.0, "mean_absolute_difference_in_changes_between_members_as_percent_of_their_mean_size": 10.0}, "RPBE against r²SCAN+rVV10": {"on_each_member's_sign": {"agree": 2, "disagree": 0}, "on_each_pair's_order": {"agree": 1, "disagree": 0}, "mean_difference": -0.185, "mean_absolute_difference_as_percent_of_the_mean_size": 7.8, "mean_absolute_difference_in_changes_between_members_as_percent_of_their_mean_size": 10.0}, "ωB97M-V on a cluster against r²SCAN+rVV10": {"on_each_member's_sign": {"agree": 2, "disagree": 0}, "on_each_pair's_order": {"agree": 1, "disagree": 0}, "mean_difference": 0.26, "mean_absolute_difference_as_percent_of_the_mean_size": 11.0, "mean_absolute_difference_in_changes_between_members_as_percent_of_their_mean_size": 20.0}}}, {"quantity": "the largest rise on the whole way from the reactants to the products, any desorption included, in eV", "methods_and_checks": ["Plane-wave PAW DFT on slabs in the DFT code, with no zero-point terms. A learned potential proposed the structures, r²SCAN+rVV10 converged them, and any other method is a single point on those. This sort of step missed our check against measurements. Against 6 measured barriers to the desorption of H₂ from Si, Ge and diamond, and of HCl and HBr from Ge, with zero-point terms added and the lowest of our mechanisms for each, r²SCAN+rVV10 was off by 0.33 eV on average (15% of their mean size), and too high in 4. On the same structures the error was 0.34 eV (15%) in HSE06-D3(BJ), 0.43 eV (19%) in rev-vdW-DF2, 0.49 eV (21%) in RPBE. Of 8 differences over 0.3 eV between those cases, r²SCAN+rVV10 had the right sign in 8, and was off by 0.63 eV (39%) on average. Most of the references rest on desorption peaks with an assumed prefactor, and are uncertain by about 15%. The largest misses, on diamond, are each for one mechanism. RPBE has no dispersion term, so can put a state that dispersion binds, as it does a large adsorbed molecule, far too high. The methods' agreement is therefore also counted without it. A value “on a cluster” is a hybrid's on the slab, corrected to the named method on a cluster that is cut from it, and so isn't independent of that hybrid's."], "members": [{"member": "Br* + H* → HBr(g), at the two atoms of the upper terrace's last dimer (Si–Br and Ge–H)", "note": "No saddle was found. Its own record lists a doubt.", "r²SCAN+rVV10": 2.71, "CCSD(T) on a cluster": 2.67, "HSE06-D3(BJ)": 2.72, "rev-vdW-DF2": 2.4, "RPBE": 2.1, "ωB97M-V on a cluster": 2.82}, {"member": "CH₃* + H* → CH₄(g), at the two atoms of the upper terrace's last dimer (Si–CH₃ and Ge–H)", "r²SCAN+rVV10": 2.51, "CCSD(T) on a cluster": 2.76, "HSE06-D3(BJ)": 2.54, "rev-vdW-DF2": 2.31, "RPBE": 2.34, "ωB97M-V on a cluster": 2.8}, {"member": "Cl* + H* → HCl(g), at the two atoms of the upper terrace's last dimer (Si–Cl and Ge–H)", "note": "No saddle was found.", "r²SCAN+rVV10": 2.64, "CCSD(T) on a cluster": 2.58, "HSE06-D3(BJ)": 2.61, "rev-vdW-DF2": 2.33, "RPBE": 2.05, "ωB97M-V on a cluster": 2.74}, {"member": "H* + H* → H₂(g), at the two atoms of the upper terrace's last dimer (Si–H and Ge–H)", "r²SCAN+rVV10": 2.21, "CCSD(T) on a cluster": 2.43, "HSE06-D3(BJ)": 2.21, "rev-vdW-DF2": 1.99, "RPBE": 2.01, "ωB97M-V on a cluster": 2.44}], "agreement": {"margin": 0.03, "all methods but CCSD(T) on a cluster and RPBE and ωB97M-V on a cluster": {"on_each_member's_sign": {"agree": 4, "disagree": 0}, "on_each_pair's_order": {"agree": 5, "disagree": 0, "too_close_to_tell": 1}}, "all methods": {"on_each_member's_sign": {"agree": 4, "disagree": 0}, "on_each_pair's_order": {"agree": 4, "disagree": 2}}, "HSE06-D3(BJ) against r²SCAN+rVV10": {"on_each_member's_sign": {"agree": 4, "disagree": 0}, "on_each_pair's_order": {"agree": 6, "disagree": 0}, "mean_difference": 0.0025, "mean_absolute_difference_as_percent_of_the_mean_size": 0.7, "mean_absolute_difference_in_changes_between_members_as_percent_of_their_mean_size": 11.7}, "rev-vdW-DF2 against r²SCAN+rVV10": {"on_each_member's_sign": {"agree": 4, "disagree": 0}, "on_each_pair's_order": {"agree": 5, "disagree": 0, "too_close_to_tell": 1}, "mean_difference": -0.26, "mean_absolute_difference_as_percent_of_the_mean_size": 10.3, "mean_absolute_difference_in_changes_between_members_as_percent_of_their_mean_size": 25.8}, "CCSD(T) on a cluster against r²SCAN+rVV10": {"on_each_member's_sign": {"agree": 4, "disagree": 0}, "on_each_pair's_order": {"agree": 4, "disagree": 2}, "mean_difference": 0.0925, "mean_absolute_difference_as_percent_of_the_mean_size": 5.7, "mean_absolute_difference_in_changes_between_members_as_percent_of_their_mean_size": 73.0}, "RPBE against r²SCAN+rVV10": {"on_each_member's_sign": {"agree": 4, "disagree": 0}, "on_each_pair's_order": {"agree": 4, "disagree": 2}, "mean_difference": -0.393, "mean_absolute_difference_as_percent_of_the_mean_size": 15.6, "mean_absolute_difference_in_changes_between_members_as_percent_of_their_mean_size": 104.9}, "ωB97M-V on a cluster against r²SCAN+rVV10": {"on_each_member's_sign": {"agree": 4, "disagree": 0}, "on_each_pair's_order": {"agree": 4, "disagree": 1, "too_close_to_tell": 1}, "mean_difference": 0.182, "mean_absolute_difference_as_percent_of_the_mean_size": 7.2, "mean_absolute_difference_in_changes_between_members_as_percent_of_their_mean_size": 42.3}}}, {"quantity": "the reaction energy, in eV", "methods_and_checks": ["Plane-wave PAW DFT on slabs in the DFT code, with no zero-point terms. A learned potential proposed the structures, r²SCAN+rVV10 converged them, and any other method is a single point on those. This sort of step missed our check against measurements. Against 6 measured barriers to the desorption of H₂ from Si, Ge and diamond, and of HCl and HBr from Ge, with zero-point terms added and the lowest of our mechanisms for each, r²SCAN+rVV10 was off by 0.33 eV on average (15% of their mean size), and too high in 4. On the same structures the error was 0.34 eV (15%) in HSE06-D3(BJ), 0.43 eV (19%) in rev-vdW-DF2, 0.49 eV (21%) in RPBE. Of 8 differences over 0.3 eV between those cases, r²SCAN+rVV10 had the right sign in 8, and was off by 0.63 eV (39%) on average. Most of the references rest on desorption peaks with an assumed prefactor, and are uncertain by about 15%. The largest misses, on diamond, are each for one mechanism. RPBE has no dispersion term, so can put a state that dispersion binds, as it does a large adsorbed molecule, far too high. The methods' agreement is therefore also counted without it. A value “on a cluster” is a hybrid's on the slab, corrected to the named method on a cluster that is cut from it, and so isn't independent of that hybrid's."], "members": [{"member": "Br* + H* → HBr(g), at the two atoms of the upper terrace's last dimer (Si–Br and Ge–H)", "note": "Its own record lists a doubt.", "r²SCAN+rVV10": 2.71, "CCSD(T) on a cluster": 2.67, "HSE06-D3(BJ)": 2.72, "rev-vdW-DF2": 2.4, "RPBE": 2.1, "ωB97M-V on a cluster": 2.82}, {"member": "CH₃* + H* → CH₄(g), at the two atoms of the upper terrace's last dimer (Si–CH₃ and Ge–H)", "r²SCAN+rVV10": 1.56, "CCSD(T) on a cluster": 1.54, "HSE06-D3(BJ)": 1.56, "rev-vdW-DF2": 1.28, "RPBE": 0.99, "ωB97M-V on a cluster": 1.69}, {"member": "Cl* + H* → HCl(g), at the two atoms of the upper terrace's last dimer (Si–Cl and Ge–H)", "r²SCAN+rVV10": 2.64, "CCSD(T) on a cluster": 2.58, "HSE06-D3(BJ)": 2.61, "rev-vdW-DF2": 2.33, "RPBE": 2.05, "ωB97M-V on a cluster": 2.74}, {"member": "H* + H* → H₂(g), at the two atoms of the upper terrace's last dimer (Si–H and Ge–H)", "r²SCAN+rVV10": 1.8, "CCSD(T) on a cluster": 1.79, "HSE06-D3(BJ)": 1.8, "rev-vdW-DF2": 1.48, "RPBE": 1.38, "ωB97M-V on a cluster": 1.93}], "agreement": {"margin": 0.03, "all methods but CCSD(T) on a cluster and RPBE and ωB97M-V on a cluster": {"on_each_member's_sign": {"agree": 4, "disagree": 0}, "on_each_pair's_order": {"agree": 6, "disagree": 0}}, "all methods": {"on_each_member's_sign": {"agree": 4, "disagree": 0}, "on_each_pair's_order": {"agree": 6, "disagree": 0}}, "HSE06-D3(BJ) against r²SCAN+rVV10": {"on_each_member's_sign": {"agree": 4, "disagree": 0}, "on_each_pair's_order": {"agree": 6, "disagree": 0}, "mean_difference": -0.005, "mean_absolute_difference_as_percent_of_the_mean_size": 0.5, "mean_absolute_difference_in_changes_between_members_as_percent_of_their_mean_size": 2.8}, "rev-vdW-DF2 against r²SCAN+rVV10": {"on_each_member's_sign": {"agree": 4, "disagree": 0}, "on_each_pair's_order": {"agree": 6, "disagree": 0}, "mean_difference": -0.305, "mean_absolute_difference_as_percent_of_the_mean_size": 14.0, "mean_absolute_difference_in_changes_between_members_as_percent_of_their_mean_size": 2.8}, "CCSD(T) on a cluster against r²SCAN+rVV10": {"on_each_member's_sign": {"agree": 4, "disagree": 0}, "on_each_pair's_order": {"agree": 6, "disagree": 0}, "mean_difference": -0.0325, "mean_absolute_difference_as_percent_of_the_mean_size": 1.5, "mean_absolute_difference_in_changes_between_members_as_percent_of_their_mean_size": 4.0}, "RPBE against r²SCAN+rVV10": {"on_each_member's_sign": {"agree": 4, "disagree": 0}, "on_each_pair's_order": {"agree": 6, "disagree": 0}, "mean_difference": -0.548, "mean_absolute_difference_as_percent_of_the_mean_size": 25.1, "mean_absolute_difference_in_changes_between_members_as_percent_of_their_mean_size": 13.8}, "ωB97M-V on a cluster against r²SCAN+rVV10": {"on_each_member's_sign": {"agree": 4, "disagree": 0}, "on_each_pair's_order": {"agree": 6, "disagree": 0}, "mean_difference": 0.117, "mean_absolute_difference_as_percent_of_the_mean_size": 5.4, "mean_absolute_difference_in_changes_between_members_as_percent_of_their_mean_size": 2.6}}}]}